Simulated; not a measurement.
{"formula": "NiCu3Zn4", "space_group": "P4/mmm", "property": "Bader charges", "method": {"name": "r²SCAN, with Bader's analysis of the density", "program": "our DFT code", "known_error": "In our tests on over 100 crystals, our DFT code's and VASP's mean charges of an element differed by 0.01 e in the median, and by about 0.3 e at most, in perchlorates, where our DFT code's match a calculation with all the electrons."}, "notes": ["A Bader charge is not an oxidation state: in a salt it's usually smaller, and in an alloy it also counts how the atoms share the space.", "Our own script averages the atoms' charges, and gives any maximum of the density on a bond between two like atoms of a non-metal or metalloid to those atoms.", "Electrons between the atoms, as in an electride, count as an atom's unless the density has a maximum there."], "caution": "The crystal's structure or ground state is in some doubt; see the notes after the results.", "structure": {"cell": {"a": 2.69, "c": 13.529}, "sites": [["Ni", "1a", 0, 0, 0], ["Cu", "1b", 0, 0, 0.5], ["Cu", "2g", 0, 0, 0.2456], ["Zn", "2h", 0.5, 0.5, 0.118], ["Zn", "2h", 0.5, 0.5, 0.3726]], "relaxed_in": "r²SCAN", "starting_structure": "a calculated one from the Alexandria database"}, "values": {"mean_charges_e": {"Ni": -0.25, "Cu": -0.15, "Zn": 0.18}, "mean_basin_volumes_Å3": {"Ni": 12.1, "Cu": 12.6, "Zn": 12.0}}, "ground_state": {"method": "r²SCAN", "program": "our DFT code", "energy_above_hull_meV_per_atom": 9, "magnetic_order": "ferromagnetic", "kind_of_order_is_decided_in_this_method": false}, "notes_on_the_results": {"notes": ["The remaining notes are on the crystal's structure and ground state.", "The magnetic order is undecided, since the lowest states are too close to rank with confidence. DFT often gives a metal weak moments that the real one lacks, so this one's may not be real."]}, "run_times": {"this_property": ["Our DFT code, r²SCAN single point with Bader charges (8 atoms, 900 k-points, spin-polarised): 95 s on 4 vCPUs (AMD EPYC)."]}}